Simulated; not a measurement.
{"step": "CH3CH2CH2N(CH3)CH3* → CH3CHCH2N(CH3)CH3* + H*", "face": "NiSi(111)", "about": "Part of a network of reactions for the thermal atomic layer deposition of NiSi on itself. The slab was cut from the crystal at rev-vdW-DF2's lattice (a = 5.156, b = 3.364, c = 5.600 Å), and is 8.2 Å thick, with its lowest 57% of atoms held and Ni and Si outermost. In rev-vdW-DF2 it had the lowest surface energy, by only 1 to 3%, of 39 endings of 9 low-index faces that aren't polar, each in its smallest cell, at chemical potentials midway between those of the film's equilibria with its two neighbouring solids. In rev-vdW-DF2's tests of this slab with Cl, CO and an adatom, a finer k-mesh than the energies' moved an energy of adsorption by up to 0.01 eV (0.8%), a wider cell (where the site was the same) by 0.009 eV (0.7%), and more held layers by 0.03 eV (2.3%), where the percentages are of those energies' mean size.", "method": "Plane-wave PAW DFT in our DFT code. rev-vdW-DF2 made the structures and vibrations, from starts that learned potentials proposed, and r²SCAN+rVV10, optB88-vdW and RPBE are single points on those structures. optB88-vdW is close kin to rev-vdW-DF2, so their agreement shows little, and RPBE has no dispersion, so it binds large fragments too weakly. A star marks what is adsorbed. Each fragment is alone in its cell on a clean face, where a film that grows is crowded and rough. Energies are electronic, with no zero-point energy unless they say so. The slab is Ni42Si48, with its lowest 51 atoms held, in a cell of 1.16 nm² by 25 Å, with a dipole correction. Its k-mesh is 2×2 shifted for structures and 3×3 shifted for energies, which are extrapolated from a Gaussian smearing of 0.2 eV. Each energy had a search for lower electronic states. rev-vdW-DF2's also tested for a magnet, and the other methods have spin only where it found one. Wavenumbers are with the slab held still, so by the reduced mass the stretch of a bond to one of its atoms is too low, by up to about half where that atom is much the lighter. Reactants and products are each at their lowest found, and apart, from runs that aren't among those timed here. Free molecules and solids were relaxed in rev-vdW-DF2 too, in cells and meshes of their own, and each method has one cutoff for them and the slab. Atoms count as bonded within 1.22 times the sum of their covalent radii plus 0.1 Å, and hollows of different stacking aren't told apart.", "search": "The learned potential PET-MAD began 18 scans and 40 guesses with the bonds half made, and refined the lowest, which it also tried at 24 other places. Another learned potential climbed from 32 copies of the lowest tops. DFT tried 1 of the lowest paths, and a lower one may exist. Moves between sites and conformers are taken to be faster than the step. One calculator jumped between all these structures, which is the likely cause of any warning on its trajectory's energy.", "known_errors": ["Against 15 barriers of small molecules on Ru, Rh, Ir and NiAl, derived from measurements (three are those of functionals that match molecular beams, one of them RPBE), the mean absolute error was 0.41 eV (46% of the mean size) in rev-vdW-DF2, 0.50 (55%) in r²SCAN+rVV10, 0.35 (39%) in optB88-vdW and 0.16 (18%) in RPBE. On average rev-vdW-DF2 put the 7 from the gas 0.56 eV (77%) too low, the 5 splittings on the surface 0.29 eV (31%) too low and the 3 recombinations 0.28 eV (22%) too high. In rev-vdW-DF2, 29 differences between them of over 0.2 eV (0.87 on average) were 58% off, and 86% had the right sign. So rev-vdW-DF2 missed our pass mark (0.2 eV and 25%, with differences under 50% off and 85% right in sign). RPBE met it. Trends between faces are barely tested. No measured case had a halogen, a precursor or a large ligand, or was on Mo or a silicide.", "A random 162 steps were searched again on PET-MAD alone, about three times as hard and from another seed. In rev-vdW-DF2 its top was over 0.1 eV lower (about 14% of a typical barrier) in 24, and that much higher in 11. Only 10 of the lower ones were converged saddles that lead to the products, and those were at most 0.5 eV lower.", "As a test of the program alone, VASP made r²SCAN+rVV10 single points on the same structures for 1099 steps of smaller fragments without spin. Its barriers differed from our DFT code's by a mean 0.004 eV (0.6% of their mean size), and by at most 0.03."], "outcome": "The top is a saddle that was converged on DFT's forces, with a negative curvature along its mode. DFT relaxations from its two sides gave the structures before and after it. Those could stop at 0.05 eV/Å, so either may be a shelf and no true minimum.", "top_above_the_reactants_eV": {"rev-vdW-DF2": 1.25, "r²SCAN+rVV10": 1.24, "optB88-vdW": 1.35, "RPBE": 1.49, "range": "0.25 eV, 19% of their mean size (0.11 eV without RPBE)"}, "top_above_the_free_molecule_eV": {"rev-vdW-DF2": -0.2, "r²SCAN+rVV10": -0.42, "optB88-vdW": -0.17, "RPBE": 1.28, "range": "1.70 eV, 329% of their mean size (0.25 eV without RPBE)", "signs": "differ, but only by RPBE's"}, "reaction_energy_eV": {"rev-vdW-DF2": -0.52, "r²SCAN+rVV10": -0.64, "optB88-vdW": -0.52, "RPBE": -0.36, "range": "0.28 eV, 55% of their mean size (0.12 eV without RPBE)", "signs": "agree"}, "rates": {"about": "By transition-state theory, at kT/h over the highest in free energy of the top and the two sides, with no tunnelling, diffusion or count of equivalent paths. Where two fragments meet, a constant is per site, and is to be multiplied by both coverages. The adsorbate's atoms vibrate harmonically on a rigid slab, with imaginary modes and those under 50 cm⁻¹ raised to that, which understates the entropy of what is loosely bound.", "°C": [200, 300, 400], "forward": {"rev-vdW-DF2_zero_point_change_to_the_top_eV": -0.16, "rev-vdW-DF2_prefactor_over_the_top_at_300_°C_per_s": "1.1e+12", "log10_rate_constant_per_s": {"rev-vdW-DF2": [0.4, 2.5, 3.9], "r²SCAN+rVV10": [0.6, 2.6, 4.1], "optB88-vdW": [-0.6, 1.6, 3.2], "RPBE": [-2.2, 0.3, 2.1], "range": [2.8, 2.3, 2.0], "range_without_RPBE": [1.2, 1.0, 0.9]}}, "backward": {"rev-vdW-DF2_zero_point_change_to_the_top_eV": -0.05, "rev-vdW-DF2_prefactor_over_the_top_at_300_°C_per_s": "6.4e+12", "log10_rate_constant_per_s": {"rev-vdW-DF2": [-5.6, -2.3, 0.0], "r²SCAN+rVV10": [-6.6, -3.2, -0.8], "optB88-vdW": [-6.7, -3.2, -0.8], "RPBE": [-6.4, -3.0, -0.6], "range": [1.1, 0.9, 0.8], "range_without_RPBE": [1.1, 0.9, 0.8]}}, "from_the_gas": {"about": "Of an ideal gas that is trapped at every collision, and then either leaves or takes this step, on 15 sites a nm².", "collisions_per_site_and_s_at_10_Pa": [8600.0, 7900.0, 7300.0], "log10_chance_per_collision": {"rev-vdW-DF2": [-3.4, -3.8, -4.1], "r²SCAN+rVV10": [-1.2, -1.9, -2.4], "optB88-vdW": [-3.8, -4.1, -4.3], "RPBE": [-19.2, -16.9, -15.2], "range": [18.0, 15.0, 12.8], "range_without_RPBE": [2.6, 2.2, 1.9]}}}, "in_rev-vdW-DF2": {"apart": {"CH3CH2CH2N(CH3)CH3*": "N to 1 Si", "CH3CHCH2N(CH3)CH3*": "C to 1 Si; N to 1 Ni", "H*": "H to 1 Si"}, "along_the_path": {"before": {"eV_against_the_top_on_the_structures_mesh": -1.23, "parting_C5–H7_Å": 1.11, "bonded": "N to 1 Si"}, "top": {"eV_against_the_top_on_the_structures_mesh": 0.0, "parting_C5–H7_Å": 1.67, "bonded": "C to 1 Ni; H to 1 Ni and 1 Si; N to 1 Si"}, "after": {"eV_against_the_top_on_the_structures_mesh": -0.2, "parting_C5–H7_Å": 2.42, "bonded": "C to 1 Ni; H to 2 Ni and 1 Si; N to 1 Si"}}, "at_the_top": {"bonds_to_the_slab_Å": {"C5–Ni(s)": [2.18], "H7–Ni(s)": [1.55], "H7–Si(s)": [1.78], "N11–Si(s)": [2.05]}, "own_bonds_Å": {"C1–C5": 1.52, "C5–C8": 1.51, "C8–N11": 1.5, "N11–C12": 1.49, "N11–C16": 1.49}, "bader_charge_e": -0.39, "bader_charges_e": {"C1": 0.02, "C5": -0.13, "C8": 0.28, "N11": -1.12, "C12": 0.27, "C16": 0.27}, "work_function_eV": {"clean": 4.92, "with_it": 3.58}, "d_band_centre_of_the_bonded_atoms_when_clean_eV": -2.02, "largest_move_of_a_slab_atom_Å": 0.21, "wavenumbers_cm-1": "665i 81 91 107 163 198 214 223 231 268 277 313 367 421 459 495 511 621 804 893 903 924 967 979 1025 1066 1078 1103 1159 1167 1210 1262 1280 1349 1362 1386 1411 1419 1425 1431 1433 1439 1442 1450 1685 2874 2903 2927 2929 2934 2958 2991 3000 3007 3021 3027 3057", "structure_Å": "C1 0.00 0.00 2.90; H2 -1.02 -0.42 2.84; H3 0.69 -0.76 2.51; H4 0.24 0.16 3.97; C5 0.14 1.30 2.12; H6 1.18 1.65 2.20; H7 -0.89 0.69 0.97; C8 -0.84 2.34 2.63; H9 -1.87 2.04 2.39; H10 -0.78 2.46 3.73; N11 -0.63 3.70 2.04; C12 -1.79 4.57 2.40; H13 -1.63 5.58 1.99; H14 -1.88 4.62 3.49; H15 -2.71 4.15 1.96; C16 0.60 4.31 2.61; H17 0.48 4.38 3.70; H18 0.74 5.31 2.18; H19 1.48 3.71 2.36; Ni(s) 0.14 1.24 -0.05; Si(s) -2.16 0.53 -0.27; Si(s) -0.42 3.51 0.01"}}, "notes": ["No barrier was sought between the gas and its adsorbed state."], "run_times": ["a search for a fragment's poses with the learned potential PET-MAD (109 atoms): 748 s on 16 vCPUs (AMD EPYC).", "a search for a step's saddles with the learned potential PET-MAD (109 atoms): 1,565 s on 16 vCPUs (Intel Xeon).", "rev-vdW-DF2 search for a saddle and its ends in our DFT code, with the learned potential PET-MAD choosing the steps (109 atoms): 370 s on 16 vCPUs (AMD EPYC).", "rev-vdW-DF2 relaxation of a slab in our DFT code (90 atoms): 40 s on 16 vCPUs (AMD EPYC).", "rev-vdW-DF2 single point on a slab in our DFT code, with a search for lower electronic states, 3 runs (90 to 109 atoms): 27 to 295 s each on 16 vCPUs (AMD EPYC).", "r²SCAN+rVV10 single point on a slab in our DFT code, with a search for lower electronic states, 2 runs (90 to 109 atoms): 126 to 157 s each on 16 vCPUs (AMD EPYC).", "optB88-vdW single point on a slab in our DFT code, with a search for lower electronic states, 2 runs (90 to 109 atoms): 44 to 246 s each on 16 vCPUs (AMD EPYC, Intel Xeon).", "RPBE single point on a slab in our DFT code, with a search for lower electronic states, 2 runs (90 to 109 atoms): 29 to 52 s each on 16 vCPUs (AMD EPYC).", "searches for saddles and their ends with a learned potential, and not DFT (109 atoms): 8 s on one shared H100.", "rev-vdW-DF2 force constants of an adsorbate by finite differences in our DFT code, 4 runs (109 atoms): 580 to 4,781 s each on 16 vCPUs (AMD EPYC, Intel Xeon)."]}